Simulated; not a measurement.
{"formula": "Ca2FeVO6", "space_group": "P2_1/c", "property": "band gap", "method": {"name": "HSE06, without phonons or spin–orbit coupling", "program": "dft", "known_error": "In our tests on 44 magnetic insulators of 3d metals, HSE06 missed the measured gap, mostly an edge of absorption, by 0.7 eV on average, and was usually too wide."}, "notes": ["Whether the gap is direct is judged in the zone of the magnetic cell, which is twice as large as the crystal's primitive cell and folds its bands.", "Excitations within a partly filled d shell can absorb light far below this gap.", "The remaining notes are on the crystal's structure and ground state.", "r²SCAN+U can choose the wrong magnetic order, or give one to a crystal that really has none."], "structure": {"cell": {"a": 5.318, "b": 5.414, "c": 9.246, "beta": 125.19}, "sites": [["Ca", "4e", 0.2402, 0.0449, 0.7495], ["Fe", "2a", 0, 0, 0], ["V", "2d", 0.5, 0, 0.5], ["O", "4e", 0.1788, 0.201, 0.4611], ["O", "4e", 0.2599, 0.7178, 0.4592], ["O", "4e", 0.3346, 0.0181, 0.2586]], "relaxed_in": "r²SCAN+U (U = 2.5 eV on Fe and 1 eV on V)", "starting_structure": "a guess, made by putting other elements into a known structure and scaling its cell"}, "values": {"band_gap_eV": 2.55, "gap_type": "indirect", "least_direct_gap_eV": 2.62, "sizes_of_the_largest_moments_within_atomic_spheres_μB": {"Fe": 4}}, "ground_state": {"method": "r²SCAN+U", "program": "dft", "energy_above_hull_meV_per_atom": 55, "band_gap_eV": 1.67, "magnetic_order": "antiferromagnetic"}, "run_times": {"this_property": ["HSE06 single point with band energies (40 atoms, 16 k-points, bands at 3 k-points, spin-polarised): 2.5 min on 16 vCPUs (AMD EPYC)."]}}